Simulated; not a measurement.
{"formula": "BePo", "space_group": "F-43m", "property": "infrared spectrum", "method": {"name": "r²SCAN, from the harmonic vibrations at Γ and the Born charges", "program": "dft", "known_error": "In our tests of r²SCAN on 200 measured infrared and Raman lines of 41 crystals, half of the frequencies were within 1.6% and nine in ten within 7%, soft ones worst, but no intensity was compared with a measurement."}, "notes": ["By symmetry, the optical modes are T2, seen in both Raman and infrared spectra.", "The lines are at their harmonic, transverse frequencies. Stability away from Γ wasn't calculated. Intensities are areas, averaged over directions and for a mole of the formula as it's written. A relative one has the largest as 100. Only the main shares of the kinetic energy are given.", "The values leave out spin–orbit coupling.", "The remaining notes are on the crystal's structure and ground state.", "Nearly all the compounds of Po from which the hull is built are copies of like elements' compounds, so a missing competing phase is likelier than usual.", "Without spin–orbit coupling, the gap in r²SCAN of a compound of Pb, Bi or Po can be far wider than the real one, as it is in PbTe and Bi₂Te₃.", "With spin–orbit coupling a gap in r²SCAN is usually too narrow, so it needn't be nearer the real one than the gap without."], "values": {"infrared_active_lines": 1, "strongest_line_cm-1": 426, "its_intensity_km_per_mol": 743, "total_intensity_km_per_mol": 743, "highest_polar_longitudinal_frequency_cm-1": 459, "lines": [{"frequency_cm-1": 426, "symmetry": "T2", "relative_intensity": 100, "raman_active": true, "kinetic_energy": "Be 96%"}]}, "structure": {"cell": {"a": 5.87}, "sites": [["Be", "4a", 0, 0, 0], ["Po", "4c", 0.25, 0.25, 0.25]], "relaxed_in": "r²SCAN", "starting_structure": "a calculated one from the Materials Cloud three-dimensional crystals database, as copied in the data set Massive Atomic Diversity"}, "ground_state": {"method": "r²SCAN", "program": "dft", "energy_above_hull_meV_per_atom": 0, "magnetic_order": "none"}, "notes_on_the_results": {"notes": ["The Born charges, as means over directions and each element's atoms, are 1.48 for Be and −1.48 for Po. A flat surface's strongest phonon polariton, at which the permittivity is −1, lies at 456 cm⁻¹."]}, "run_times": {"this_property": ["r²SCAN DFPT Γ-point phonons, permittivity and Born charges with their ground state (2 atoms, 7×7×7 k-mesh, 8×8×8 k-mesh for the field's response in a reduced basis, 12×12×12 k-mesh for the sum of the electric susceptibility): 32 s on 4 vCPUs (Intel Xeon 6975P-C)."]}}